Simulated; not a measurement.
{"step": "SiHI2* → SiHI* + I*", "face": "NiSi(010)", "about": "Part of a network of reactions for the thermal atomic layer deposition of NiSi on itself. The slab was cut from the crystal at rev-vdW-DF2's lattice (a = 5.156, b = 3.364, c = 5.600 Å), and is 6.7 Å thick, with its lowest 40% of atoms held and Ni and Si outermost. In rev-vdW-DF2 its surface energy is 16% above that of the lowest face that was tried, (111), at chemical potentials midway between those of the film's equilibria with its two neighbouring solids. In rev-vdW-DF2's tests of this slab with Cl, CO and an adatom, a finer k-mesh than the energies' moved an energy of adsorption by up to 0.01 eV (0.9%), a wider cell (where the site was the same) by 0.05 eV (3.9%), and more held layers by 0.03 eV (2.3%), where the percentages are of those energies' mean size. Large adsorbates in the wide cell also shift the top atoms sideways, by up to 0.5 Å, which those tests don't cover. ", "method": "Plane-wave PAW DFT in our DFT code. rev-vdW-DF2 made the structures and vibrations, from starts that learned potentials proposed, and r²SCAN+rVV10, optB88-vdW and RPBE are single points on those structures. optB88-vdW is close kin to rev-vdW-DF2, so their agreement shows little, and RPBE has no dispersion, so it binds large fragments too weakly. A star marks what is adsorbed. Each fragment is alone in its cell on a clean face, where a film that grows is crowded and rough. Energies are electronic, with no zero-point energy unless they say so. The slab is Ni40Si40, with its lowest 32 atoms held, in a cell of 1.16 nm² by 22.5 Å, with a dipole correction. Its k-mesh is 2×2 shifted for structures and 3×3 shifted for energies, which are extrapolated from a Gaussian smearing of 0.2 eV. Each energy had a search for lower electronic states. rev-vdW-DF2's also tested for a magnet, and the other methods have spin only where it found one. Wavenumbers are with the slab held still, so by the reduced mass the stretch of a bond to one of its atoms is too low, by up to about half where that atom is much the lighter. Reactants and products are each at their lowest found, and apart, from runs that aren't among those timed here. Atoms count as bonded within 1.22 times the sum of their covalent radii plus 0.1 Å, and hollows of different stacking aren't told apart.", "search": "The learned potential PET-MAD began 18 scans and 40 guesses with the bonds half made, and refined the lowest, which it also tried at 24 other places. Another learned potential climbed from 32 copies of the lowest tops. DFT tried 3 of the lowest paths, and a lower one may exist. Moves between sites and conformers are taken to be faster than the step. One calculator jumped between all these structures, which is the likely cause of any warning on its trajectory's energy.", "known_errors": ["Against 15 barriers of small molecules on Ru, Rh, Ir and NiAl, derived from measurements (three are those of functionals that match molecular beams, one of them RPBE), the mean absolute error was 0.41 eV (46% of the mean size) in rev-vdW-DF2, 0.50 (55%) in r²SCAN+rVV10, 0.35 (39%) in optB88-vdW and 0.16 (18%) in RPBE. On average rev-vdW-DF2 put the 7 from the gas 0.56 eV (77%) too low, the 5 splittings on the surface 0.29 eV (31%) too low and the 3 recombinations 0.28 eV (22%) too high. In rev-vdW-DF2, 29 differences between them of over 0.2 eV (0.87 on average) were 58% off, and 86% had the right sign. So rev-vdW-DF2 missed our pass mark (0.2 eV and 25%, with differences under 50% off and 85% right in sign). RPBE met it. Trends between faces are barely tested. No measured case had a halogen, a precursor or a large ligand, or was on Mo or a silicide.", "A random 162 steps were searched again on PET-MAD alone, about three times as hard and from another seed. In rev-vdW-DF2 its top was over 0.1 eV lower (about 14% of a typical barrier) in 24, and that much higher in 11. Only 10 of the lower ones were converged saddles that lead to the products, and those were at most 0.5 eV lower.", "As a test of the program alone, VASP made r²SCAN+rVV10 single points on the same structures for 1099 steps of smaller fragments without spin. Its barriers differed from our DFT code's by a mean 0.004 eV (0.6% of their mean size), and by at most 0.03."], "outcome": "On the lowest proposed path DFT found no saddle, and its start relaxed straight to the products. The top is no stationary point: DFT relaxed it with its reacting coordinates held where PET-MAD's path was highest, and with springs on any other bond within the adsorbate that was about to part.", "reaction_energy_eV": {"rev-vdW-DF2": -0.76, "r²SCAN+rVV10": -1.0, "optB88-vdW": -0.76, "RPBE": -0.86, "range": "0.24 eV, 28% of their mean size (0.24 eV without RPBE)", "signs": "agree"}, "in_rev-vdW-DF2": {"apart": {"SiHI2*": "I to 2 Ni; Si to 2 Ni; I to 1 Si", "I*": "I to 1 Ni and 2 Si", "SiHI*": "Si to 2 Si; I to 1 Ni"}, "along_the_path": {"top": {"eV_against_the_top_on_the_structures_mesh": 0.0, "parting_I1–Si2_Å": 3.74, "bonded": "I to 2 Ni and 1 Si; Si to 2 Ni and 1 Si; I to 1 Si"}, "after": {"eV_against_the_top_on_the_structures_mesh": -0.43, "parting_I1–Si2_Å": 3.29, "bonded": "I to 2 Ni; Si to 2 Ni and 1 Si; I to 2 Si"}}, "at_the_top": {"bonds_to_the_slab_Å": {"I1–Si(s)": [2.71], "I1–Ni(s)": [2.75, 2.83], "Si2–Ni(s)": [2.2, 2.4], "Si2–Si(s)": [2.35], "I4–Si(s)": [2.68]}, "own_bonds_Å": {"Si2–H3": 1.5, "Si2–I4": 3.0}, "bader_charge_e": -0.28, "bader_charges_e": {"I1": -0.27, "Si2": 0.95, "H3": -0.62, "I4": -0.34}, "work_function_eV": {"clean": 5.01, "with_it": 4.74}, "d_band_centre_of_the_bonded_atoms_when_clean_eV": -1.77, "largest_move_of_a_slab_atom_Å": 1.36, "wavenumbers_cm-1": "9i 31 42 42 95 104 168 263 315 542 616 2071", "structure_Å": "I1 0.00 0.00 2.32; Si2 -1.70 -3.18 1.34; H3 -1.51 -3.03 2.82; I4 -3.05 -5.73 2.19; Si(s) 1.03 -0.31 -0.16; Ni(s) -1.01 -1.30 0.02; Ni(s) -0.45 1.41 0.01; Si(s) -3.75 -2.56 0.39; Ni(s) -0.19 -3.83 -0.12; Si(s) -4.57 -5.49 0.00"}}, "notes": ["In rev-vdW-DF2, r²SCAN+rVV10, optB88-vdW, RPBE the top lies below the reactants or the products, so the barrier is at least the rise to the higher of those."], "notes_on_the_results": {"doubts": ["The top moves an atom of the slab by 1.36 Å, so it doesn't simply lie on the face as that was cut."]}, "run_times": ["a search for a fragment's poses with the learned potential PET-MAD (84 atoms): 481 s on 16 vCPUs (AMD EPYC).", "a search for a step's saddles with the learned potential PET-MAD (84 atoms): 836 s on 16 vCPUs (Intel Xeon).", "rev-vdW-DF2 search for a saddle and its ends in our DFT code, with the learned potential PET-MAD choosing the steps, 2 runs (84 atoms): 285 to 759 s each on 16 vCPUs (AMD EPYC).", "rev-vdW-DF2 relaxation of a slab in our DFT code (80 atoms): 40 s on 16 vCPUs (Intel Xeon).", "rev-vdW-DF2 single point on a slab in our DFT code, with a search for lower electronic states, 3 runs (80 to 84 atoms): 25 to 288 s each on 16 vCPUs (AMD EPYC, Intel Xeon).", "r²SCAN+rVV10 single point on a slab in our DFT code, with a search for lower electronic states, 2 runs (80 to 84 atoms): 237 to 243 s each on 16 vCPUs (Intel Xeon).", "optB88-vdW single point on a slab in our DFT code, with a search for lower electronic states, 2 runs (80 to 84 atoms): 48 to 149 s each on 16 vCPUs (Intel Xeon).", "RPBE single point on a slab in our DFT code, with a search for lower electronic states, 2 runs (80 to 84 atoms): 28 to 80 s each on 16 vCPUs (AMD EPYC, Intel Xeon).", "searches for saddles and their ends with a learned potential, and not DFT (84 atoms): 6 s on one shared H100.", "rev-vdW-DF2 force constants of an adsorbate by finite differences in our DFT code (84 atoms): 342 s on 16 vCPUs (Intel Xeon)."]}